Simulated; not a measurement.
{"material": "amorphous Ta₂O₅", "defect": "Se in place of Ta", "method": "These results are calculated by density functional theory, in the hybrid HSE06 unless a key names another functional. The film is modelled by 6 periodic cells, with no surface, which were chosen from 8 for a low energy and a wide gap. First the learned potential PET-MAD-S 1.6 quenched them from the melt at about 70 K/ps, with springs to keep hot anions from pairing. r²SCAN then aged each by keeping whichever of over 100 local disturbances lowered it, and r²SCAN+rVV10 relaxed it to zero stress. Plain r²SCAN then relaxed its atoms once more. Each site is a random Ta atom of a cell. The film only relaxes about the defect, and isn't melted or annealed with it, so an impurity that was there during growth may be bonded otherwise. Our plane-wave PAW DFT code relaxed each charge at fixed volume and spin, first in r²SCAN (500 eV) from distorted starts and from the neighbouring charges' structures, and then in HSE06 (450 eV) from the best of those, at Γ. Spin–orbit coupling and zero-point motion are left out. Charged cells have Kumagai and Oba's correction, and vertical levels that of Gake et al., both in our own code, with the film's dielectric constants from perturbation theory in r²SCAN, at Γ in one to three of its cells.", "known_error": "In our tests, mostly on vacancies, H and main-group guests in oxides and nitrides, a site's thermodynamic level in HSE06 moved by 0.05 eV in VASP at the same structures (root mean square), by 0.2 in a cell four times as large, and by 0.2 with 60% more starts, which moved a mean of six sites by 0.1. Most hardly moved, and a few by 1 eV or more. Those starts moved HSE06's vertical levels by 0.4 eV, and formation energies in both HSE06 and r²SCAN by 0.2, apart from two sites in Si₃N₄. Where we compared them, HSE06's gaps of such cells lay from about 1.5 eV under measured ones (SiO₂ and AlN) to about 1 over (Nb₂O₅), so whether a level near an edge is in a real film's gap isn't settled.", "check_against_measurements": "In HSE06, eleven vertical levels in amorphous oxides were 0.9 eV from measured absorption, photoemission and detrapping energies (root mean square), which misses our bar of 0.6, though an absorption also has the attraction that these leave out. The error in a change was 1.2 eV, against 2.1 for predicting none. HSE06's thermodynamic levels in two silicate glasses failed against redox potentials in melts: under 80% of pairs were in order, and changes were worse than predicting none. A melt compensates each charge and these cells don't, and the errors follow the defect's charge, by about 1 eV for each unit.", "definitions": "A level is the Fermi level at which two relaxed charges are equal in energy, whatever barrier lies between them. A vertical level keeps the atoms of its first charge, and has no attraction between electron and hole. Each method's edges are its own highest filled and lowest empty levels of the same cell with nothing added. They can be tail states, and they and the film's own traps can lie on the miscoordinated atoms that a fast quench leaves. U is the level at which a charge gains an electron less that at which it loses one. It is given only at sites where every carrier is on or beside the defect, and the spin on the Se changes in both steps with no bond between anions made or broken, so its mean needn't be the difference of the mean levels. A carrier counts as spread if under about half of it lies in a sphere of 15 atoms' volume. So small a cell can't hold a shallow, hydrogen-like state. A state with no unpaired electron is spin-restricted. Each method has its own state of each charge, which is the lowest that it found, except that one with a spread carrier has to be 0.7 eV lower to count, and one with a carrier trapped elsewhere 0.5 eV. Charges that weren't tried can be lower, as the film itself can trap further carriers. A bond is any contact within 0.45 Å of the covalent radii's sum that no third atom bridges at over 80°. Formation energies have the Fermi level at the method's own valence edge, and exchange atoms with trigonal Se and bcc Ta. They leave out what the glass itself gained, where undoing the defect shows a gain. If the Se held all the change, its formal valence would be the charge plus 5. An atom's spin or share is that in its Voronoi cell.", "charges_tried": ["+1", "0", "−1"], "site": "1 of 6", "place_angstrom": [5.29, 7.96, 3.55], "bonds_of_the_Ta_that_was_there_in_r2scan": "O at 1.85, O at 1.86, O at 1.93, O at 1.96, O at 2.01 Å", "the_host_cells_atoms_by_number_of_bonds_in_r2scan": {"O": {"2": 53, "3": 22}, "Ta": {"5": 9, "6": 20, "7": 1}}, "structure_before_relaxing_made_from_the_r2scan_host": {"lattice_angstrom": [[11.413, -0.349, -0.217], [-0.349, 11.32, 0.13], [-0.217, 0.13, 11.125]], "positions_angstrom": {"O1": [8.39, 8.03, 9.64], "O2": [5.21, 3.06, 1.51], "O3": [7.69, 10.3, 8.72], "O4": [4.25, 1.83, 8.13], "O5": [6.27, 1.08, 4.28], "O6": [5.85, 6.81, 9.1], "O7": [4.13, 5.44, 6.31], "O8": [10.69, 1.02, 4.06], "O9": [8.63, 0.53, 6.04], "O10": [5.92, 9.08, 10.5], "O11": [3.2, 9.25, 10.87], "O12": [-0.06, 3.34, 7.17], "O13": [9.57, 10.36, 0.02], "O14": [6.86, 10.73, 1.04], "O15": [0.57, 10.47, 2.25], "O16": [1.5, 1.7, 1.94], "O17": [8.65, 8.27, 1.44], "O18": [6.28, 3.87, 9.94], "O19": [6.14, 5.51, 0.68], "O20": [3.11, 7.39, 8.04], "O21": [9.28, 5.94, 2.8], "O22": [1.87, -0.03, 10.65], "O23": [9.98, 3.54, 9.46], "O24": [7.25, 4.32, 3.04], "O25": [9.88, 3.52, 2.8], "O26": [8.43, 2.85, 4.96], "O27": [3.79, 1.83, 3.54], "O28": [4.26, 0.06, 5.82], "O29": [0.79, 9.4, 8.11], "O30": [2.76, 4.32, 2.14], "O31": [4.85, 0.27, 10.2], "O32": [7.99, 2.65, 7.74], "O33": [5.07, 8.6, 1.82], "O34": [8.62, 4.3, 0.26], "O35": [10.56, 4.83, 5.13], "O36": [10.38, 7.06, 7.51], "O37": [-0.1, 9.56, 10.89], "O38": [4.64, -0.11, 1.82], "O39": [7.36, 7.9, 7.12], "O40": [9.51, 7.58, 5.26], "O41": [2.03, 5.76, 4.74], "O42": [10.84, 8.05, 3.03], "O43": [1.51, 5.67, 7.2], "O44": [3.31, 2.27, -0.01], "O45": [3.38, 6.04, 10.67], "O46": [-0.06, 10.22, 5.11], "O47": [5.37, 9.81, 4.08], "O48": [7.79, 2.05, 1.37], "O49": [1.08, 4.5, 9.56], "O50": [0.58, 5.94, 2.25], "O51": [5.66, 3.14, 6.14], "O52": [4.26, 6.37, 3.05], "O53": [8.23, 5.36, 8.29], "O54": [10.3, 0.76, 1.53], "O55": [6.51, 0.71, 7.27], "O56": [1.75, 1.97, 8.68], "O57": [1.31, 8.18, 5.63], "O58": [0.87, 3.44, 4.14], "O59": [4.16, 7.89, 5.22], "O60": [0.0, 1.75, 10.65], "O61": [-0.08, 3.71, 1.16], "O62": [7.08, 7.5, 3.71], "O63": [2.76, 10.75, 8.67], "O64": [1.24, 7.51, 9.92], "O65": [10.34, 6.47, 0.13], "O66": [8.16, 1.45, 9.95], "O67": [2.15, 7.98, 2.87], "O68": [8.76, 9.84, 3.85], "O69": [7.89, 5.47, 5.55], "O70": [9.85, 9.88, 6.76], "O71": [5.2, 9.53, 7.87], "O72": [10.32, 0.97, 8.2], "O73": [2.59, 10.44, 4.03], "O74": [3.85, 4.58, 8.75], "O75": [2.52, 3.27, 6.22], "Ta76": [1.1, 9.34, 3.69], "Ta77": [3.37, 2.61, 1.91], "Ta78": [4.61, 0.02, 3.74], "Ta79": [1.64, 9.44, 9.86], "Ta80": [-0.04, 2.52, 2.77], "Ta81": [3.16, 1.22, 9.7], "Ta82": [8.88, 4.51, 4.22], "Ta83": [5.01, 10.03, 0.52], "Ta84": [5.13, 5.49, 10.12], "Ta85": [-0.27, 8.85, 6.7], "Ta86": [9.63, 10.88, 5.09], "Ta87": [9.72, 8.22, -0.1], "Ta88": [4.08, 3.7, 7.03], "Ta89": [6.92, 3.82, 1.33], "Ta90": [2.92, 6.97, 6.23], "Ta91": [0.11, 2.85, 9.08], "Ta92": [0.8, 4.33, 5.88], "Ta93": [10.36, 4.92, 1.32], "Ta94": [4.39, 11.24, 7.65], "Ta95": [8.16, 3.8, 9.28], "Ta96": [2.38, 6.06, 2.94], "Ta97": [8.63, 6.63, 6.84], "Ta98": [8.56, 0.57, 0.56], "Ta99": [8.53, 0.69, 8.09], "Ta100": [6.61, 8.67, 8.83], "Ta101": [0.32, 0.05, 0.55], "Ta102": [9.0, 7.9, 3.32], "Ta103": [2.12, 6.02, 9.21], "Ta104": [7.01, 1.89, 5.72], "Se105": [5.29, 7.96, 3.55]}}, "gap_in_hse06_ev": 4.85, "gap_in_r2scan_ev": 3.75, "levels": [{"charges": "+1/0", "above_valence_edge_in_hse06_ev": 3.05, "below_conduction_edge_in_hse06_ev": 1.8, "above_valence_edge_in_r2scan_ev": 2.06}, {"charges": "0/−1", "above_valence_edge_in_hse06_ev": 1.75, "below_conduction_edge_in_hse06_ev": 3.1, "above_valence_edge_in_r2scan_ev": 1.1}, {"charges": "+1/−1", "above_valence_edge_in_hse06_ev": 2.4, "below_conduction_edge_in_hse06_ev": 2.45, "above_valence_edge_in_r2scan_ev": 1.58}], "vertical_levels": [{"from_charge": "0", "to_charge": "+1", "above_valence_edge_in_hse06_ev": 0.88, "below_conduction_edge_in_hse06_ev": 3.97}, {"from_charge": "0", "to_charge": "−1", "above_valence_edge_in_hse06_ev": 3.37, "below_conduction_edge_in_hse06_ev": 1.49}, {"from_charge": "−1", "to_charge": "0", "above_valence_edge_in_hse06_ev": 0.54, "below_conduction_edge_in_hse06_ev": 4.32}], "u_by_charge_in_hse06_ev": {"0": -1.3}, "states_in_hse06": [{"charge": "+1", "unpaired_electrons": 0, "lowest_of_the_charges_tried_at_fermi_levels": "below 2.40 eV", "formation_energy_in_r2scan_ev": 8.04, "correction_included_in_hse06_ev": -0.01, "bonds_of_the_added_Se": "O at 1.62, O at 1.64, O at 1.64, O at 1.64 Å", "other_minima": [{"uncorrected_energy_over_this_in_hse06_ev": 0.14, "unpaired_electrons": 0}], "unpaired_electrons_tried_in_either_method": [0], "starts": {"HSE06": 2, "r²SCAN": 8}, "largest_force_ev_per_angstrom": 0.033, "relaxed_positions_of_atoms_that_moved_over_0.15_angstrom": {"O3": [7.78, 10.19, 8.66], "O5": [6.34, 0.79, 4.26], "O16": [1.59, 1.94, 2.07], "O19": [6.0, 5.45, 0.67], "O20": [3.02, 7.32, 8.19], "O23": [9.88, 3.44, 9.54], "O27": [3.91, 1.69, 3.39], "O30": [3.07, 4.52, 2.26], "O33": [5.29, 8.3, 1.64], "O34": [8.66, 4.48, 0.4], "O35": [10.44, 4.81, 5.25], "O38": [4.68, -0.45, 1.88], "O42": [10.81, 8.16, 2.92], "O43": [1.38, 5.69, 7.29], "O47": [5.3, 9.44, 4.02], "O48": [7.87, 2.11, 1.25], "O50": [0.62, 5.9, 2.44], "O51": [5.58, 2.99, 6.02], "O52": [4.44, 6.76, 3.54], "O53": [8.27, 5.27, 8.16], "O59": [3.92, 8.34, 5.82], "O62": [6.97, 7.52, 3.59], "O64": [1.14, 7.53, 10.04], "O65": [10.47, 6.52, 0.27], "O74": [4.0, 4.38, 8.74], "Ta95": [8.13, 3.7, 9.11], "Ta103": [1.97, 6.08, 9.27], "Se105": [5.45, 8.01, 3.23]}}, {"charge": "0", "unpaired_electrons": 1, "carriers": "on or beside the defect", "formation_energy_in_r2scan_ev": 10.1, "bonds_of_the_added_Se": "O at 1.67, O at 1.69, O at 1.75, O at 2.01 Å", "atoms_with_most_spin": [{"atom": "O52", "spin": 0.32, "from_the_added_atom_angstrom": 2.0, "bonds": "Ta at 1.91, Se at 2.01 Å"}, {"atom": "Se105", "spin": 0.23}, {"atom": "O47", "spin": 0.16, "from_the_added_atom_angstrom": 1.8, "bonds": "Se at 1.75, Ta at 1.98 Å"}], "unpaired_electrons_tried_in_either_method": [1], "starts": {"HSE06": 1, "r²SCAN": 12}, "largest_force_ev_per_angstrom": 0.025, "relaxed_positions_of_atoms_that_moved_over_0.15_angstrom": {"O33": [5.26, 8.48, 1.77], "O38": [4.63, -0.27, 1.84], "O47": [5.51, 9.75, 3.97], "O59": [4.05, 8.1, 5.45], "O62": [6.95, 7.59, 3.59], "Se105": [5.35, 8.11, 3.4]}}, {"charge": "−1", "unpaired_electrons": 0, "carriers": "on or beside the defect", "lowest_of_the_charges_tried_at_fermi_levels": "above 2.40 eV", "formation_energy_in_r2scan_ev": 11.2, "correction_included_in_hse06_ev": 0.14, "bonds_of_the_added_Se": "O at 1.69, O at 1.71, O at 1.73 Å", "unpaired_electrons_tried_in_either_method": [0, 2], "starts": {"HSE06": 1, "r²SCAN": 17}, "largest_force_ev_per_angstrom": 0.017, "relaxed_positions_of_atoms_that_moved_over_0.15_angstrom": {"O30": [2.6, 4.21, 2.12], "O33": [5.29, 8.57, 1.87], "O47": [5.57, 9.87, 4.04], "O52": [4.18, 6.16, 2.87], "O59": [3.96, 8.24, 5.61], "O62": [7.08, 7.79, 3.61], "Se105": [5.43, 8.23, 3.52]}}]}